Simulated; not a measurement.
{"what": "The least recoil energy that knocks H off a surface, as in sputtering and in the ion step of plasma atomic layer etching", "surface": "Si₀.₅Ge₀.₅(100)-(2×1), with one H on each dimer atom", "kick": "It's given to the H atom, 25° from the outward normal, towards one azimuth that was drawn at random from those with no atom straight ahead.", "series": "Other records change the material, its ending, the modifier, its coverage, the kicked atoms or the angle.", "method": "Born–Oppenheimer molecular dynamics in plane-wave PAW DFT, with r²SCAN in VASP, a cutoff of 400 eV and no dipole correction. It has a shifted 2×2 mesh, Gaussian smearing of 0.08 eV, whose free energy it follows, and the PAW files Ge, H and Si.", "search": "The kicked atoms are given one common velocity, and the rest start still, at 0 K. Velocity Verlet moves them on VASP's forces, with no thermostat and a time step that keeps each move under about 0.1 Å. As bonds stretch, the electrons are solved again from spin-polarised starts, and a lower state is taken. A trial near the threshold then goes back to about where that state became the lower. The energy that it still gains is added to the outward motion of the kicked atoms and their ligands. A trial ends once the leading atom has turned back, or has come clear, with whatever it carries, by 2.5 Å more than the covalent radii's sum and at least 4 Å, or by 0.8 Å less once it's over the whole slab and pulled by under 0.2 eV/Å. One that does neither in 1.6 ps or 700 steps, or that nears the slab's next image, counts as not leaving. One that is clear counts as leaving if it has energy to spare. That is its kinetic energy along the normal, less the binding that remains and the numerical drift of the total energy, of which a hot molecule, or one with atoms that weren't kicked, is charged only its rise's share. The binding comes from the slab and the fragment calculated apart, each neutral and as it stands. Kicks are tried until one that takes it off and one that doesn't lie within 6%. That assumes that a stronger kick never does less, which can fail where the atom runs into others or can take them with it. Where that seemed likely, a weaker kick was tried too.", "limits": "This is one site and one direction, and counts only the first flight. What leaves is taken to be neutral, and the electrons stay in their lowest state that was found. Their total spin is free to change, which a real flight may be too quick for, and would then cost more. There are no vibrations, which would spread the threshold, and no spin–orbit coupling, which would lower it for a heavy open-shell atom. It isn't the ion energy at which sputtering begins, since an ion passes on only part of its energy, and that has to be turned outwards.", "check_against_measurements": "Three thresholds in r²SCAN were checked against electron-beam damage. A threshold's largest part is the energy to free an atom, which was checked by 24 elements' cohesive energies, without zero-point or spin–orbit terms. In r²SCAN those are a mean of 0.36 eV (6%) off, and the differences between elements 0.51 eV (25%), of which 94% have the right sign. The three thresholds meet the marks that were set beforehand, and those differences miss theirs, of 20%. Neither check has a surface of this sort, so it's unchecked.", "slab": "Ge₂₈H₂₄Si₂₈, over 122 Å². The slab was cut from the bulk crystal, with 7 atomic layers and an H-capped back. The lowest 2 layers and their H are held. The alloy is one random arrangement, with each layer half Ge and every dimer Si–Ge, whereas Ge gathers at a real face. Its lattice is r²SCAN+rVV10's, from our DFT code. Its free atoms were relaxed in r²SCAN in VASP, to a largest force of 0.03 eV/Å.", "threshold_in_r²SCAN": {"eV": 3.35, "between_eV": [3.281, 3.461], "found": "where the spare energy vanishes, by interpolation", "the_H_leaves_just_above_it_as": "H", "ratio_to_the_frozen_removal_energy": 1.06}, "the_kicked_atoms": {"about": "In r²SCAN, before the kick. Bonds are judged by distance, up to 1.25 times the covalent radii's sum, but none is counted between a compound's cations, and only one for an H on a non-metal. Bader's charges scatter by about 0.1 e between like atoms, and divide a bond between the host's own atoms unreliably.", "kicked_mass_Da": 1.0, "depth_of_the_H_under_the_highest_atom_Å": 0.0, "bonds_to_the_rest_Å": {"H–Ge": [1.54]}, "Bader_charges_e": {"the_kicked_H": -0.28, "mean_of_the_atoms_that_hold_it": {"Ge": 0.2}}, "the_slab's_gap_on_these_k_points_eV": 1.71}, "frozen_removal_energy": {"about": "The energy to take the kicked atoms far away with every atom frozen, theirs and the slab's, as single points on the r²SCAN structure. The slab and the free atoms are each neutral, and each the lowest that a few starting spins led to. The other methods start from r²SCAN's electronic states, and only rVV10 has long-range dispersion. Nothing relaxes, so it's more than a desorption energy.", "eV": {"r²SCAN": 3.17, "r²SCAN+rVV10": 3.18, "PBEsol": 3.16, "RPBE": 2.96, "HSE06": 3.15}, "the_methods": "agree that it costs energy", "spread_eV": 0.22, "spread_%_of_r²SCAN's": 7.0, "moments_in_r²SCAN_μB": {"free H": 1, "the slab that is left": 1.0}}, "trials_in_r²SCAN": [{"kick_eV": 3.281, "outcome": "H comes clear, but would fall back", "after_fs": 21, "steps_calculated": 28, "highest_rise_Å": 1.9, "kinetic_energy_along_the_normal_eV": 0.05, "binding_that_remains_eV": 0.1, "spare_eV": -0.05, "gained_by_changes_of_spin_state_eV": 0.03, "drift_of_the_total_energy_%_of_the_kick": 0.0}, {"kick_eV": 3.461, "outcome": "H leaves", "after_fs": 17, "steps_calculated": 27, "highest_rise_Å": 1.94, "kinetic_energy_along_the_normal_eV": 0.18, "binding_that_remains_eV": 0.1, "spare_eV": 0.08, "gained_by_changes_of_spin_state_eV": 0.04, "drift_of_the_total_energy_%_of_the_kick": 0.1}, {"kick_eV": 3.726, "outcome": "H leaves", "after_fs": 15, "steps_calculated": 27, "highest_rise_Å": 2.0, "kinetic_energy_along_the_normal_eV": 0.37, "binding_that_remains_eV": 0.09, "spare_eV": 0.28, "gained_by_changes_of_spin_state_eV": 0.01, "drift_of_the_total_energy_%_of_the_kick": 0.0}, {"kick_eV": 5.228, "outcome": "H leaves", "after_fs": 10, "steps_calculated": 26, "highest_rise_Å": 2.04, "kinetic_energy_along_the_normal_eV": 1.58, "binding_that_remains_eV": 0.09, "spare_eV": 1.49, "gained_by_changes_of_spin_state_eV": 0.01, "drift_of_the_total_energy_%_of_the_kick": 0.1}], "the_slowest_flight_that_left": {"about": "In r²SCAN, after the kick of 3.461 eV. The rise, the kinetic energy and the pull are along the normal, for the centre of mass of the kicked atoms with any ligands that hung on them, less any that have broken away. Their moment is that within the PAW spheres, which hold only part of it.", "columns": ["fs", "rise_Å", "kinetic_energy_eV", "the_cell's_potential_energy_eV", "pull_back_eV_per_Å", "moment_μB"], "rows": [[2.61, 0.56, 1.78, 1.18, 2.54, 0.0], [5.59, 1.01, 0.75, 2.36, 1.95, 0.0], [11.47, 1.56, 0.3, 2.91, 0.46, 0.34]], "hardest_pull_eV_per_Å": 2.55, "at_a_rise_of_Å": 0.48, "as_H_comes_clear": {"angle_from_the_normal_deg": 46, "kinetic_energy_of_its_sideways_motion_eV": 0.19, "kinetic_energy_of_the_slab_eV": 0.02, "largest_move_of_an_atom_of_the_slab_Å": 0.03}}, "least_energy_of_a_particle_that_could_give_the_kick": {"about": "By the kinematics of one elastic head-on collision, from the r²SCAN threshold. They hold only for one direct hit from behind the atom, as by an electron that has crossed a thin foil, and aren't thresholds for a plasma's ions.", "an_ion_eV": {"He": 5.21, "Ne": 18.5, "Ar": 34.9, "Kr": 71.3, "Xe": 111.0}, "an_electron_keV": 1.54}, "tests_of_the_method": {"The frozen removal energy in r²SCAN on a Γ-centred 3×3 mesh": {"eV": 3.17, "difference_eV": 0.0, "difference_%": 0.0}, "The frozen removal energy in r²SCAN with harder or semicore PAW files at 600 eV": {"eV": 3.17, "difference_eV": 0.0, "difference_%": 0.2}}, "structure": {"about": "In Å, with atoms counted from 0.", "cell": [[11.067, 0.0, 0.0], [0.0, 11.067, 0.0], [0.0, 0.0, 24.6]], "symbols": ["Si", "Si", "Ge", "Si", "Ge", "Si", "Ge", "Ge", "Ge", "Si", "Ge", "Si", "Si", "Si", "Ge", "Ge", "Si", "Ge", "Ge", "Si", "Ge", "Si", "Si", "Ge", "Si", "Ge", "Si", "Ge", "Si", "Ge", "Ge", "Si", "Ge", "Si", "Si", "Ge", "Si", "Ge", "Ge", "Si", "Ge", "Si", "Si", "Ge", "Ge", "Ge", "Si", "Si", "Si", "Ge", "Si", "Ge", "Si", "Ge", "Si", "Ge", "H", "H", "H", "H", "H", "H", "H", "H", "H", "H", "H", "H", "H", "H", "H", "H", "H", "H", "H", "H", "H", "H", "H", "H"], "positions": [[8.3, 5.533, 2.959], [0.0, 8.3, 2.959], [8.3, 0.0, 2.959], [0.0, 2.767, 2.959], [2.767, 5.533, 2.959], [5.533, 8.3, 2.959], [2.767, 0.0, 2.959], [5.533, 2.767, 2.959], [9.683, 4.15, 4.343], [1.383, 6.917, 4.343], [9.683, 9.683, 4.343], [1.383, 1.383, 4.343], [4.15, 4.15, 4.343], [6.917, 6.917, 4.343], [4.15, 9.683, 4.343], [6.917, 1.383, 4.343], [0.055, 5.512, 5.702], [2.754, 8.278, 5.742], [11.064, 0.047, 5.761], [2.722, 2.809, 5.672], [5.534, 5.534, 5.721], [8.256, 8.3, 5.685], [5.55, 11.046, 5.715], [8.334, 2.74, 5.787], [1.366, 4.125, 7.134], [4.163, 6.92, 7.224], [1.399, 9.705, 7.058], [4.115, 1.384, 6.985], [6.936, 4.166, 7.061], [9.664, 6.899, 6.986], [6.907, 9.665, 7.171], [9.717, 1.401, 7.233], [2.729, 5.491, 8.616], [5.537, 8.306, 8.647], [2.767, 11.056, 8.361], [5.536, 2.775, 8.365], [8.276, 5.544, 8.36], [11.053, 8.326, 8.363], [8.342, 11.059, 8.639], [0.038, 2.762, 8.582], [4.227, 4.078, 9.95], [6.988, 6.837, 9.846], [4.083, 9.777, 9.839], [6.827, 1.436, 9.937], [9.633, 4.238, 9.854], [1.286, 6.985, 9.929], [9.784, 9.611, 9.916], [1.457, 1.285, 9.824], [6.066, 5.081, 11.116], [8.8, 7.782, 11.122], [4.993, 0.453, 11.114], [7.776, 3.325, 11.162], [10.526, 6.05, 11.139], [2.265, 8.878, 11.125], [0.508, 10.594, 11.073], [3.258, 2.177, 11.147], [7.483, 4.721, 2.046], [9.133, 6.326, 2.044], [0.831, 9.102, 2.049], [10.237, 7.505, 2.044], [7.467, 10.225, 2.018], [9.121, 0.841, 2.006], [10.257, 1.954, 2.036], [0.807, 3.582, 2.037], [3.584, 6.371, 2.0], [1.93, 4.685, 2.029], [6.342, 9.119, 2.042], [4.724, 7.488, 2.036], [1.928, 10.234, 2.017], [3.598, 0.842, 2.015], [6.372, 3.599, 2.017], [4.704, 1.916, 2.021], [5.721, 5.489, 12.507], [8.372, 8.155, 12.558], [5.344, 0.043, 12.503], [8.187, 2.981, 12.611], [10.865, 5.653, 12.534], [2.665, 8.533, 12.577], [0.165, 11.002, 12.465], [2.829, 2.523, 12.589]], "held_atoms": [0, 1, 2, 3, 4, 5, 6, 7, 8, 9, 10, 11, 12, 13, 14, 15, 56, 57, 58, 59, 60, 61, 62, 63, 64, 65, 66, 67, 68, 69, 70, 71], "kicked_atoms": [75], "direction_of_the_kick": [-0.159, -0.392, 0.906], "moves_of_over_0.2_Å_by_the_end_of_the_trial_at_3.461_eV": {"H 75": [-0.84, -1.03, 1.94]}}, "run_times": ["r²SCAN relaxation in VASP (80 atoms): 371 s on 32 vCPUs (AMD EPYC).", "single point in VASP (r²SCAN), 10 runs (79 to 80 atoms): 66 to 584 s each on 32 vCPUs (AMD EPYC, Intel Xeon).", "single points of a free atom or molecule in VASP, in several spin states (r²SCAN), 2 runs (1 atoms): 19 to 30 s each on 16 vCPUs (AMD EPYC, Intel Xeon).", "a leg of a r²SCAN trajectory in VASP, 4 runs (80 atoms): 1,144 to 1,921 s each on 32 vCPUs (AMD EPYC, Intel Xeon).", "single points in VASP (r²SCAN, r²SCAN+rVV10, PBEsol, RPBE), 2 runs (79 to 80 atoms): 171 to 216 s each on 32 vCPUs (AMD EPYC).", "single points of a free atom or molecule in VASP, in several spin states (r²SCAN, r²SCAN+rVV10, PBEsol, RPBE) (1 atoms): 44 s on 16 vCPUs (Intel Xeon).", "r²SCAN single point in VASP, with Bader's charges by critic2 (80 atoms): 160 s on 32 vCPUs (AMD EPYC).", "single points in VASP (r²SCAN, HSE06), 2 runs (79 to 80 atoms): 586 to 1,536 s each on 32 vCPUs (AMD EPYC, Intel Xeon).", "single points of a free atom or molecule in VASP, in several spin states (r²SCAN, HSE06) (1 atoms): 64 s on 16 vCPUs (AMD EPYC)."]}